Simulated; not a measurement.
{"formula": "Ca4Au9Al13", "space_group": "P-6m2", "property": "relaxed structure and formation energy", "method": {"name": "r²SCAN", "program": "our DFT code", "known_error": "On alloys and other crystals with few anions or none in our tests, it missed measured formation enthalpies by 0.05 eV per atom and volumes by 1.5% on average. Its competing phases and elements may have used any of our builds. Put on one zero, their energies agreed within 0.13 meV per atom in nine of ten, but about one magnetic run in fifty ended in another state."}, "notes": ["A learned potential took the relaxation's first steps, and DFT finished it. No distortion of lower symmetry was looked for, except any that an order of spins or orbitals brings, so the crystal may be unstable against one.", "The values with spin–orbit coupling rest on a further run, with no atom moved. All the others leave it out. In our tests on six compounds, our DFT code and VASP differed by 0.01 eV per atom on average in the coupling's effect on the formation energy.", "The hull is built from a list of measured and predicted phases of these elements, in the same method. Most of those were relaxed by a learned potential and then loosely by DFT, which in a few left the potential's cell as it was.", "In our tests the cohesive energies of 22 transition metals missed by 0.4 eV per atom on average, and a compound carries its elements' errors in proportion.", "The states at the Fermi level are averaged over about 0.1 eV.", "A label such as Ca1 counts that element's sites, in the structure's order.", "The formation energy is relative to fcc Ca, fcc Au and fcc Al.", "Our list of phases has no other structure of this formula, so none was compared."], "structure": {"cell": {"a": 11.701, "c": 4.181}, "sites": [["Ca", "1a", 0, 0, 0], ["Ca", "3k", 0.4616, 0.5384, 0.5], ["Au", "3j", 0.2106, 0.7894, 0], ["Au", "3j", 0.5794, 0.4206, 0], ["Au", "3k", 0.8777, 0.1223, 0.5], ["Al", "1c", "1/3", "2/3", 0], ["Al", "3k", 0.1347, 0.8653, 0.5], ["Al", "3k", 0.7498, 0.2502, 0.5], ["Al", "6l", 0.3215, 0.0413, 0]], "relaxed_in": "r²SCAN", "before_relaxation": {"source": "a guess, made by putting other elements into another crystal's structure, and relaxing or resizing it with learned potentials", "space_group": "P-6m2", "cell": {"a": 11.701, "c": 4.19}, "sites": [["Ca", "1a", 0, 0, 0], ["Ca", "3k", 0.4625, 0.5375, 0.5], ["Au", "3j", 0.2097, 0.7903, 0], ["Au", "3j", 0.5816, 0.4184, 0], ["Au", "3k", 0.8771, 0.1229, 0.5], ["Al", "1c", "1/3", "2/3", 0], ["Al", "3k", 0.1343, 0.8657, 0.5], ["Al", "3k", 0.7495, 0.2505, 0.5], ["Al", "6l", 0.3229, 0.0418, 0]]}}, "values": {"formation_energy_eV_per_atom": -0.639, "energy_above_hull_meV_per_atom": 0, "cohesive_energy_eV_per_atom": 3.94, "band_gap_eV": 0.0, "states_at_fermi_level_per_eV_per_atom": 0.34, "unenhanced_sommerfeld_coefficient_mJ_per_K2_per_mol_of_atoms": 0.79, "density_g_per_cm3": 7.65, "volume_Å3_per_atom": 19.07, "magnetic_order": "none", "formation_energy_with_spin_orbit_eV_per_atom": -0.674, "band_gap_with_spin_orbit_eV": 0.0, "states_at_fermi_level_with_spin_orbit_per_eV_per_atom": 0.35, "dimensions_of_bonding": 3, "is_polar": false, "nearest_neighbours_Å": {"Au–Al": 2.49, "Ca–Au": 3.17}, "neighbours": {"Ca1": "6 Au at 3.24 Å and 12 Al (6 at 3.44 and 6 at 3.55 Å)", "Ca2": "6 Au (2 at 3.17 and 4 at 3.29 Å) and 10 Al at 3.34 to 3.62 Å", "Au1": "5 Al (1 at 2.49, 2 at 2.56 and 2 at 2.60 Å) and 4 Ca at 3.29 Å", "Au2": "6 Al (2 at 2.62 and 4 at 2.71 Å), 2 Au at 3.06 Å and 2 Ca at 3.17 Å", "Au3": "7 Al (1 at 2.59, 2 at 2.61 and 4 at 2.63 Å) and 2 Ca at 3.24 Å", "Al1": "3 Au at 2.49 Å and 6 Ca at 3.34 Å", "Al2": "4 Au (2 at 2.60 and 2 at 2.61 Å), 4 Al at 2.98 Å and 4 Ca (2 at 3.44 and 2 at 3.54 Å) [distorted cuboctahedron]", "Al3": "5 Au (1 at 2.59 and 4 at 2.71 Å), 6 Al (2 at 2.92 and 4 at 3.10 Å) and 2 Ca at 3.62 Å", "Al4": "4 Au (1 at 2.56, 1 at 2.62 and 2 at 2.63 Å), 5 Al (1 at 2.80, 2 at 2.98 and 2 at 3.10 Å) and 3 Ca (2 at 3.35 and 1 at 3.55 Å)"}, "lowest_mixture_of_other_formulas": [{"formula": "Ca2Au3Al4", "space_group": "Pnma", "share_of_atoms": 0.519, "formation_energy_eV_per_atom": -0.687, "structure_is_by_analogy": true}, {"formula": "AuAl2", "space_group": "Fm-3m", "share_of_atoms": 0.288, "formation_energy_eV_per_atom": -0.483, "structure_is_from": "the Materials Project"}, {"formula": "CaAu2Al2", "space_group": "P4/nmm", "share_of_atoms": 0.192, "formation_energy_eV_per_atom": -0.689, "structure_is_by_analogy": true}], "energy_above_that_mixture_meV_per_atom": -11}, "notes_on_the_results": {"notes": ["The relaxed crystal is itself among the listed phases, one built by analogy with a form of Sr₄Au₉In₁₃.", "No lower state came from starting with parallel spins."]}, "run_times": {"relaxation_and_ground_state": ["The learned potential PET-MAD, first guess at the structure, which DFT may not use (26 atoms): 11 s on 4 vCPUs (AMD EPYC).", "Our DFT code, r²SCAN single point, 2 runs (26 atoms): 36 s (24 k-points, spin-polarised) and 40 s (81 k-points, light settings) on 4 vCPUs (Intel Xeon).", "Our DFT code, r²SCAN single point, 3 runs (26 atoms): from 9 s to 28 s (both of those: 81 k-points, spin-polarised, light settings) on 16 vCPUs, summing to 49 s.", "Our DFT code, r²SCAN relaxation, 2 runs (26 atoms, 5 steps): 21 s (300 k-points) and 42 s (144 k-points) on 16 vCPUs.", "Our DFT code, r²SCAN single point with band energies (26 atoms, 160 k-points, bands at 63 k-points): 1.9 min on 16 vCPUs (Intel Xeon).", "Our DFT code, r²SCAN single point with density of states (26 atoms, 63 k-points, 504-point k-mesh for the density of states): 15 s on 16 vCPUs (AMD EPYC).", "Our DFT code, r²SCAN+SOC single point with density of states (26 atoms, 63 k-points, 504-point k-mesh for the density of states): 2.7 min on 16 vCPUs (Intel Xeon).", "Together these used 1.9 vCPU-hours."]}}